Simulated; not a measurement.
{"formula": "LaCrAsO", "space_group": "P4/nmm", "property": "relaxed structure and formation energy", "method": {"name": "r²SCAN", "program": "dft", "known_error": "On magnetic metals in our tests, it missed measured formation enthalpies by 0.08 eV per atom and volumes by 2% on average. Its competing phases and elements may have used any of our builds. Put on one zero, their energies agreed within 0.13 meV per atom in nine of ten, but about one magnetic run in fifty ended in another state."}, "notes": ["The hull is built from a list of measured and predicted phases of these elements, in the same method. Most of those were relaxed by a learned potential and then loosely by DFT, which in a few left the potential's cell as it was.", "In our tests the cohesive energies of 22 transition metals missed by 0.4 eV per atom on average, and a compound carries its elements' errors in proportion.", "The states at the Fermi level are averaged over about 0.1 eV.", "r²SCAN can give a metal moments that are too large, or that the real one lacks, and can choose the wrong order."], "values": {"formation_energy_eV_per_atom": -2.031, "energy_above_hull_meV_per_atom": 0, "cohesive_energy_eV_per_atom": 5.31, "band_gap_eV": 0.0, "states_at_fermi_level_per_eV_per_atom": 0.51, "unenhanced_sommerfeld_coefficient_mJ_per_K2_per_mol_of_atoms": 1.21, "density_g_per_cm3": 6.19, "volume_Å3_per_atom": 18.89, "magnetic_order": "antiferromagnetic", "kind_of_order_is_decided_in_this_method": true, "net_moment_μB_per_formula_unit": 0.0, "dimensions_of_bonding": 3, "is_polar": false, "nearest_neighbours_Å": {"La–O": 2.38, "Cr–As": 2.53}, "neighbours": {"La": "4 O at 2.38 Å and 4 As at 3.41 Å [LaO₄As₄ square antiprism]", "Cr": "4 As at 2.53 Å and 4 Cr at 2.88 Å [CrAs₄ tetrahedron]", "As": "4 Cr at 2.53 Å and 4 La at 3.41 Å", "O": "4 La at 2.38 Å"}, "shortest_distances_of_other_pairs_Å": {"La–La": 3.78, "La–Cr": 3.9}, "lowest_mixture_of_other_formulas": [{"formula": "LaCrO3", "space_group": "Pnma", "share_of_atoms": 0.417, "formation_energy_eV_per_atom": -3.185, "structure_is_from": "the Materials Project"}, {"formula": "LaAs", "space_group": "Fm-3m", "share_of_atoms": 0.333, "formation_energy_eV_per_atom": -1.838, "structure_is_from": "the Materials Project"}, {"formula": "CrAs", "space_group": "P6_3/mmc", "share_of_atoms": 0.167, "formation_energy_eV_per_atom": -0.404, "structure_is_from": "the Materials Project"}, {"formula": "Cr", "share_of_atoms": 0.083}], "energy_above_that_mixture_meV_per_atom": -24}, "measured": ["Measured at 300 K: a = 4.041 Å and c = 8.986 Å (Park et al., Inorganic Chemistry, 2013; COD 4336803). The relaxed volume is 3.0% larger. In the measured cell, the relaxed fractional coordinates put every atom within 0.03 Å of its measured place.", "The measured magnetic order is antiferromagnetic, in a G-type pattern (quoted by Lin et al., Materials, 2022).", "A real order can be non-collinear, or repeat over a longer distance than any of the few arrangements that are calculated.", "Measured: volume 18.34 Å³/atom (300 K, diffraction)."], "structure": {"origin_choice": 2, "cell": {"a": 4.075, "c": 9.104}, "sites": [["La", "2c", 0.25, 0.25, 0.3657], ["Cr", "2a", 0.75, 0.25, 0], ["As", "2c", 0.25, 0.25, 0.8348], ["O", "2b", 0.75, 0.25, 0.5]], "relaxed_in": "r²SCAN", "before_relaxation": {"source": "a calculated one from the Materials Project", "space_group": "P2_1/m", "cell": {"a": 4.118, "b": 4.18, "c": 9.255, "beta": 91.21}, "sites": [["La", "2e", 0.2448, 0.25, 0.3712], ["Cr", "2e", 0.7561, 0.25, 0.0081], ["As", "2e", 0.2722, 0.25, 0.8261], ["O", "2e", 0.7509, 0.25, 0.5008]]}}, "notes_on_the_results": {"notes": ["DFT reaches this structure both by itself and after a learned potential has taken the relaxation's first steps. No distortion of lower symmetry was looked for, except any that an order of spins or orbitals brings, so the crystal may be unstable against one.", "The crystal's relaxation began in space group P2_1/m with 8 atoms in the primitive cell, and ended within 0.03 Å of the higher symmetry of space group P4/nmm.", "Through its 4 As and 4 O, La shares faces with 4 La, edges with 4 La and 4 Cr, and corners with 4 La and 8 Cr. Through its 4 As, Cr shares edges with 4 La and 4 Cr, and corners with 8 La and 4 Cr (Cr–As–Cr 107°).", "The formation energy is relative to double hcp La, antiferromagnetic bcc Cr, black As (not its usual form) and O₂ molecules.", "No other structure of this formula was found to lie lower.", "The relaxed crystal is itself among the listed phases, one from the Materials Project, and the Materials Project or the COD lists a sample in its space group."]}, "run_times": {"relaxation_and_ground_state": ["The learned potential PET-OMat, first guess at the structure, which DFT may not use (8 atoms): 11 s on 4 vCPUs (AMD EPYC).", "r²SCAN single point, 3 runs (8 atoms): from 22 s (64 k-points, spin-polarised) to 24 s (294 k-points, light settings) on 4 vCPUs (Intel Xeon), summing to 68 s.", "r²SCAN single point, 29 runs (spin-polarised, light settings): from 11 s (8 atoms, 288 k-points) to 72 s (32 atoms, 96 k-points) on 16 vCPUs (Intel Xeon), summing to 12 min.", "r²SCAN relaxation, 20 runs (spin-polarised): from 13 s (8 atoms, 100 k-points, 5 steps) to 3.2 min (16 atoms, 147 k-points, 9 steps) on 16 vCPUs (Intel Xeon), summing to 27 min.", "r²SCAN single point with band energies (8 atoms, 576 k-points, bands at 393 k-points, spin-polarised): 75 s on 16 vCPUs (Intel Xeon).", "Together these used 11 vCPU-hours."]}}